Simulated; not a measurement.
{"material": "amorphous SiO₂/largely crystalline HfO₂ with an oxide layer of 50% P and 50% Y", "family": "dipole layers between amorphous silica and largely crystalline hafnia", "design": {"dopant": "P", "codopant": "Y", "share": 50}, "added_cations_1e14_per_cm2": {"P": 3.63, "Y": 3.63}, "method": "Learned potentials made this structure. NEP89 quenched the two films, and PET-MAD relaxed them, and then, with every mass set to 25 u, melted the middle of the stack at 5000 K, held it at 3200 K for 4.5 ps, cooled it to 1400 K in 9 ps and then to 100 K, and relaxed it. r²SCAN at 500 eV (PAW, Γ point, dipole correction) then relaxed it for up to 12 steps, towards 0.12 eV/Å. Atoms tagged 0 stayed where the potentials put them, and those tagged 2 moved as one body. A threshold shift is the vacuum step of a blank, which is the same stack with a layer of HfO₂, less this stack's. In trials with P alone, no chain of bonds joined the silica to the hafnia in 3 of 16 cells. The shift of such a cell is that of two separate faces with the oxide between them, and not of a bonded gate stack.", "check_against_measurements": "This method missed its check: for six elements, differences between mean shifts were 0.32 V off, where 0.25 was allowed and predicting no change gives 0.44. That supports a large change's direction, and not its size. The other quantities are unchecked. No measured shift was compared for P. Measured with Y alone, in other stacks: −0.14 V for 0.1 nm of its oxide, and −0.22 V for 0.7 nm (Zheng et al., IEEE Transactions on Electron Devices, 2022).", "limits": "There is no silicon channel, gate metal or fixed charge, and the layer was put at the interface by hand. The potentials have no explicit long-range electrostatics. PET-MAD's energies favour large dipoles more than r²SCAN's do, so it probably exaggerates differences between layers. The slab's free faces can set its gap.", "note": "This is one small glass. Its step scatters by about 0.8 V from glass to glass, so only the mean of many is a prediction. A state's shares are as the DFT code divides it among the atoms, and another division would give other shares.", "caution": "Some of these results are doubtful; see the notes after them.", "zero_of_the_shifts": "The blank only adds HfO₂ to HfO₂, which should shift nothing, yet its vacuum step lies 0.26 ± 0.05 V from that of the stack with no layer, for an unknown cause. So the zero of these shifts is unsure by about that much, and those from the blank were mostly more negative than the measured ones.", "threshold_shift_of_all_cells_V": {"mean": -0.352, "standard_error": 0.103, "cells": 126, "mean_from_the_stack_with_no_layer": -0.091}, "r2SCAN": {"vacuum_step_hafnia_less_silica_eV": -2.328, "slab_gap_eV": 3.885, "highest_filled_state_shares": {"O": 0.95, "Si": 0.04, "Hf": 0.0, "P": 0.0, "Y": 0.01}, "lowest_empty_state_shares": {"O": 0.42, "Si": 0.0, "Hf": 0.57, "P": 0.0, "Y": 0.0}, "threshold_shift_V": 0.433, "largest_force_left_eV_per_angstrom": 0.21, "dopants": {"P": {"effective_coordination_number": 3.92, "oxygen_bond_angstrom": 1.54, "share_of_its_oxygens_on_Si": 0.19, "share_of_its_oxygens_on_Hf": 0.62}, "Y": {"effective_coordination_number": 4.45, "oxygen_bond_angstrom": 2.235, "share_of_its_oxygens_on_Si": 0.42, "share_of_its_oxygens_on_Hf": 0.47}}, "Si_O_Si_bridges": 43, "oxygens_on_one_Si": 10, "O_O_bonds": 0}, "structure_from_the_learned_potentials": {"cell_angstrom": [10.5, 10.5, 30.0], "elements": "O O O O Si Si O Si Si Si Si O O Si O O O O Si O O O Si O O O Si Si O Si Si Si Si O O O O Si O O O Si O Si O O O O Si O O O O O O Si Si O Si O O O O O Si O O O O Si O O Hf O O O O O O O O O O O O O O Hf O Hf O Hf O O Hf O O O O O Hf Hf O Hf O O O O O Hf O Hf Hf Hf O Hf O Hf O Hf O O O O O O Hf Hf Hf O Hf O O O Hf Hf Hf O O O O Hf Hf O O O O P O O P O O Y O O Y O O O Y O Y P O P O O", "tags": "111001101011111101001001001001000101011101111011100000110100111010100101112111121122211222112212121121212222222112221212121211122212112121121112111111111111111111111111", "positions_angstrom": [[3.422, 5.568, 13.463], [6.163, 0.018, 13.674], [0.76, 5.302, 13.87], [1.158, 9.436, 7.414], [10.282, 9.322, 8.22], [8.298, 6.594, 11.7], [0.635, 1.44, 14.825], [3.871, 9.848, 6.728], [2.3, 4.886, 14.397], [7.702, 5.45, 6.679], [3.615, 0.298, 9.616], [4.889, 6.645, 11.528], [0.941, 6.979, 10.269], [6.831, 1.422, 13.562], [2.395, 5.27, 15.956], [2.384, 3.299, 14.063], [6.388, 6.367, 6.48], [10.053, 3.189, 12.73], [8.786, 3.986, 9.072], [4.925, 8.612, 6.558], [10.213, 4.768, 9.232], [4.45, 1.598, 9.049], [5.206, 7.167, 7.241], [8.522, 3.201, 10.481], [5.641, 7.363, 8.806], [8.546, 9.056, 5.64], [4.348, 6.855, 13.094], [4.771, 2.083, 7.536], [7.656, 3.997, 5.945], [1.065, 5.368, 9.88], [1.164, 9.407, 5.802], [3.706, 4.853, 8.136], [9.131, 0.048, 6.043], [4.851, 5.017, 9.367], [3.899, 6.18, 7.201], [9.415, 5.462, 11.887], [9.299, 10.493, 7.673], [0.163, 4.661, 12.488], [2.072, 1.045, 12.614], [5.474, 6.902, 14.34], [9.624, 7.906, 7.759], [0.178, 8.283, 10.892], [3.58, 8.225, 13.206], [9.194, 2.295, 11.678], [4.336, 10.223, 10.898], [0.422, 7.996, 5.394], [2.062, 0.674, 10.052], [7.194, 6.184, 10.581], [5.612, 6.308, 10.09], [3.931, 3.467, 7.304], [6.352, 2.299, 7.404], [4.395, 0.877, 6.493], [0.125, 0.099, 5.336], [2.744, 9.601, 5.543], [7.607, 6.762, 13.113], [1.169, 0.411, 11.374], [9.46, 7.758, 6.124], [9.191, 7.916, 11.408], [7.792, 2.586, 6.75], [8.871, 6.288, 5.904], [5.608, 2.635, 13.411], [1.303, 4.638, 11.323], [7.202, 2.222, 15.021], [8.246, 1.367, 5.761], [2.04, 1.726, 14.126], [8.867, 2.793, 7.962], [10.246, 1.169, 11.196], [2.251, 5.004, 8.835], [7.91, 5.144, 8.285], [6.962, 6.274, 14.5], [3.472, 9.816, 8.316], [10.401, 9.402, 9.768], [1.803, 2.675, 19.236], [3.768, 3.863, 18.863], [1.456, 9.491, 24.661], [7.054, 9.165, 16.684], [0.386, 6.586, 20.59], [8.328, 1.706, 20.738], [6.716, 7.812, 19.35], [6.699, 5.992, 24.664], [8.344, 9.604, 21.045], [4.0, 7.873, 19.176], [1.771, 7.74, 22.844], [9.514, 9.496, 24.611], [9.51, 6.0, 24.618], [5.757, 5.526, 20.275], [0.375, 2.674, 20.824], [5.551, 0.743, 24.232], [4.301, 4.25, 22.651], [8.143, 5.996, 23.142], [0.306, 9.169, 20.313], [5.143, 7.558, 20.74], [4.301, 0.743, 22.646], [7.026, 4.245, 22.848], [7.176, 5.84, 18.745], [7.026, 0.744, 22.848], [3.058, 1.03, 18.924], [4.257, 6.003, 24.609], [7.405, 1.927, 18.281], [1.028, 4.541, 19.068], [5.555, 4.244, 24.235], [4.135, 0.496, 20.456], [7.025, 7.744, 22.85], [4.733, 3.759, 20.582], [1.774, 0.743, 22.844], [9.553, 0.744, 22.658], [9.513, 2.494, 24.612], [6.7, 9.494, 24.664], [1.771, 4.247, 22.838], [2.889, 9.492, 23.128], [4.258, 9.495, 24.601], [10.042, 0.71, 20.596], [0.226, 1.333, 16.749], [0.308, 0.742, 24.239], [9.552, 4.247, 22.659], [5.55, 7.744, 24.236], [0.31, 1.203, 18.822], [0.309, 4.243, 24.239], [5.353, 10.443, 18.494], [0.306, 7.741, 24.242], [8.048, 6.51, 15.64], [1.455, 5.989, 24.662], [2.906, 9.445, 21.046], [1.456, 2.496, 24.655], [6.629, 4.636, 14.51], [3.169, 6.338, 20.986], [7.048, 0.422, 19.842], [2.891, 5.994, 23.13], [8.141, 9.494, 23.14], [4.258, 2.495, 24.6], [10.121, 4.626, 20.488], [6.7, 2.494, 24.659], [5.642, 9.631, 20.88], [1.91, 2.46, 17.14], [8.143, 2.494, 23.138], [9.205, 7.827, 20.303], [2.89, 2.496, 23.126], [5.64, 1.997, 20.424], [3.112, 2.492, 21.022], [9.553, 7.741, 22.658], [8.379, 6.037, 20.99], [1.94, 7.846, 20.175], [5.42, 8.496, 17.705], [4.3, 7.743, 22.648], [9.028, 6.671, 18.528], [3.285, 0.936, 14.833], [8.44, 9.904, 18.638], [2.035, 8.629, 16.772], [8.529, 4.008, 19.318], [1.022, 9.318, 11.85], [8.177, 3.187, 17.978], [3.61, 8.604, 16.658], [1.326, 7.881, 15.677], [3.832, 1.442, 16.917], [1.712, 7.692, 18.074], [7.264, 4.271, 17.362], [10.028, 6.649, 16.456], [9.537, 8.642, 16.811], [1.622, 10.088, 16.953], [9.461, 3.003, 17.165], [4.121, 10.2, 12.998], [7.984, 1.588, 12.474], [3.421, 5.712, 17.739], [6.028, 3.268, 14.806], [4.983, 3.207, 15.884], [8.461, 9.66, 17.083], [5.553, 6.418, 17.515], [8.881, 0.439, 16.39]]}, "structure_after_r2SCAN": {"cell_angstrom": [10.5, 10.5, 30.0], "elements": "O O O O Si Si O Si Si Si Si O O Si O O O O Si O O O Si O O O Si Si O Si Si Si Si O O O O Si O O O Si O Si O O O O Si O O O O O O Si Si O Si O O O O O Si O O O O Si O O Hf O O O O O O O O O O O O O O Hf O Hf O Hf O O Hf O O O O O Hf Hf O Hf O O O O O Hf O Hf Hf Hf O Hf O Hf O Hf O O O O O O Hf Hf Hf O Hf O O O Hf Hf Hf O O O O Hf Hf O O O O P O O P O O Y O O Y O O O Y O Y P O P O O", "tags": "111001101011111101001001001001000101011101111011100000110100111010100101112111121122211222112212121121212222222112221212121211122212112121121112111111111111111111111111", "positions_angstrom": [[3.195, 5.516, 13.416], [6.049, -0.218, 13.464], [0.499, 5.22, 13.804], [1.158, 9.436, 7.414], [10.282, 9.322, 8.22], [8.263, 6.619, 11.785], [0.446, 1.268, 14.426], [3.871, 9.848, 6.728], [2.06, 4.812, 14.303], [7.702, 5.45, 6.679], [3.585, 0.314, 9.577], [4.673, 6.573, 11.438], [0.91, 6.938, 10.304], [6.693, 1.188, 13.29], [2.004, 5.158, 15.869], [2.164, 3.25, 13.918], [6.388, 6.367, 6.48], [9.84, 3.126, 12.672], [8.786, 3.986, 9.072], [4.925, 8.612, 6.558], [10.222, 4.731, 9.198], [4.45, 1.598, 9.049], [5.206, 7.167, 7.241], [8.427, 3.181, 10.44], [5.641, 7.363, 8.806], [8.546, 9.056, 5.64], [4.149, 6.762, 12.99], [4.771, 2.083, 7.536], [7.656, 3.997, 5.945], [1.051, 5.338, 9.874], [1.164, 9.407, 5.802], [3.706, 4.853, 8.136], [9.131, 0.048, 6.043], [4.87, 5.0, 9.339], [3.899, 6.18, 7.201], [9.304, 5.406, 11.724], [9.299, 10.493, 7.673], [-0.012, 4.569, 12.387], [2.071, 1.088, 12.398], [5.363, 6.754, 14.128], [9.624, 7.906, 7.759], [0.165, 8.258, 10.92], [3.41, 8.134, 13.151], [9.087, 2.198, 11.571], [4.265, 10.19, 10.854], [0.422, 7.996, 5.394], [2.005, 0.668, 9.9], [7.08, 6.315, 10.725], [5.551, 6.318, 10.079], [3.931, 3.467, 7.304], [6.352, 2.299, 7.404], [4.395, 0.877, 6.493], [0.125, 0.099, 5.336], [2.744, 9.601, 5.543], [7.793, 6.663, 13.329], [1.131, 0.409, 11.225], [9.46, 7.758, 6.124], [9.211, 7.914, 11.552], [7.792, 2.586, 6.75], [8.871, 6.288, 5.904], [5.455, 2.37, 12.998], [1.206, 4.553, 11.31], [6.943, 2.069, 14.724], [8.246, 1.367, 5.761], [1.901, 1.668, 13.924], [8.867, 2.793, 7.962], [10.214, 1.172, 11.058], [2.251, 5.004, 8.835], [7.91, 5.144, 8.285], [6.767, 6.024, 14.399], [3.472, 9.816, 8.316], [10.331, 9.342, 9.777], [1.531, 2.436, 18.809], [3.582, 3.478, 18.336], [1.238, 9.262, 24.172], [6.705, 8.952, 16.171], [0.144, 6.379, 20.111], [8.082, 1.436, 20.264], [6.454, 7.556, 18.796], [6.48, 5.763, 24.174], [8.098, 9.355, 20.55], [3.721, 7.709, 18.715], [1.552, 7.511, 22.355], [9.296, 9.266, 24.122], [9.292, 5.77, 24.129], [5.466, 5.266, 19.571], [0.125, 2.468, 20.385], [5.333, 0.514, 23.743], [4.083, 4.021, 22.162], [7.925, 5.767, 22.652], [0.04, 8.962, 19.85], [4.936, 7.294, 20.209], [4.082, 0.514, 22.157], [6.808, 4.016, 22.359], [6.894, 5.702, 17.865], [6.807, 0.515, 22.358], [2.764, 0.764, 18.478], [4.038, 5.774, 24.12], [7.264, 1.538, 17.833], [0.876, 4.348, 18.662], [5.337, 4.015, 23.746], [3.915, 0.259, 19.965], [6.807, 7.515, 22.361], [4.566, 3.498, 20.08], [1.556, 0.514, 22.354], [9.335, 0.515, 22.168], [9.294, 2.265, 24.123], [6.481, 9.265, 24.174], [1.553, 4.017, 22.349], [2.67, 9.263, 22.638], [4.04, 9.266, 24.112], [9.814, 0.494, 20.148], [-0.08, 1.125, 16.31], [0.09, 0.513, 23.749], [9.334, 4.017, 22.169], [5.332, 7.514, 23.747], [-0.003, 1.043, 18.37], [0.091, 4.014, 23.75], [5.095, 10.259, 18.054], [0.088, 7.512, 23.753], [7.568, 5.999, 15.807], [1.237, 5.76, 24.173], [2.647, 9.257, 20.583], [1.237, 2.267, 24.166], [6.483, 4.437, 13.967], [2.938, 6.096, 20.442], [6.845, 0.109, 19.341], [2.673, 5.765, 22.641], [7.923, 9.265, 22.651], [4.04, 2.266, 24.111], [9.854, 4.43, 19.996], [6.481, 2.265, 24.17], [5.399, 9.356, 20.388], [1.619, 2.259, 16.736], [7.925, 2.265, 22.649], [8.936, 7.571, 19.786], [2.672, 2.266, 22.636], [5.437, 1.744, 19.937], [2.907, 2.278, 20.544], [9.335, 7.512, 22.168], [8.171, 5.81, 20.56], [1.656, 7.683, 19.742], [5.034, 8.358, 17.177], [4.082, 7.513, 22.159], [8.86, 6.383, 18.066], [3.119, 0.882, 14.679], [8.215, 9.49, 18.095], [1.674, 8.47, 16.347], [8.323, 3.753, 18.79], [1.046, 9.338, 11.793], [7.879, 2.885, 17.534], [3.227, 8.606, 16.25], [1.075, 7.672, 15.224], [3.72, 1.572, 16.661], [1.385, 7.513, 17.64], [6.747, 3.799, 17.021], [9.964, 6.332, 16.059], [9.103, 8.232, 16.096], [1.061, 9.833, 16.553], [9.102, 2.796, 16.611], [3.959, 10.103, 12.909], [7.904, 1.36, 12.271], [3.11, 5.506, 17.636], [5.811, 3.108, 14.354], [4.706, 3.216, 15.349], [8.166, 9.328, 16.525], [5.112, 6.294, 16.957], [8.639, 0.12, 15.888]]}, "notes_on_the_results": {"known_limit": "The melt's height was fixed by an assumed volume for each oxide, mostly near its crystal's, so the added thickness largely repeats that input, and says little about which volumes suit a glass. Also, the blank's own HfO₂ opens about two Si–O–Si bridges a cell, and leaves about four more oxygens on one Si, so a gain in bridges against the blank needn't mean that a layer makes any. "}, "run_times": ["melt and quench of 2 cells with the learned potential PET-MAD, 64 runs (168 atoms): 2,067 to 4,628 s each on 4 vCPUs (AMD EPYC, Intel Xeon).", "r²SCAN relaxation, 128 runs (168 atoms): 126 to 1,154 s each on 16 vCPUs (AMD EPYC, Intel Xeon).", "HSE06 single point, 4 runs (168 atoms): 426 to 1,003 s each on 16 vCPUs (AMD EPYC, Intel Xeon)."]}